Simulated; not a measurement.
{"property": "core-level binding energies and their shifts (XPS)", "surface": "hydroxylated wurtzite ZnO(0001), with 5.6 bridging OH per nm²", "species": "What this step leaves on the surface.", "step": "Co-reactant's ligand exchange, on hydroxylated wurtzite ZnO(0001), with 5.6 bridging OH per nm²: first SnCl₄ binds at O–H and loses Cl as HCl; and in this step H₂O replaces the grafted group's Cl with OH, releasing HCl", "equation": "O–SnCl₃* + H₂O → O–SnCl₂(OH)* + HCl", "notation": "A star marks what is bound to the surface. The atoms before a grafted atom count the surface's hydrogens that its ligands have taken, and it may be bonded to more.", "molecules": ["SnCl₄, tin tetrachloride", "H₂O, water", "HCl, hydrogen chloride"], "structure_from": "r²SCAN+rVV10 in our DFT code relaxed it, after a search with a learned potential. In that functional the step's energy is +0.21 eV, where a negative one is downhill. That doesn't show that the step occurs, and the product may have lower forms.", "series": ["Core levels after a step on several surfaces: first SnCl₄ binds at X–H and loses Cl as HCl; and in this step H₂O replaces the grafted group's Cl with OH, releasing HCl, changing the surface", "Core levels after a step on hydroxylated wurtzite ZnO(0001), with 5.6 bridging OH per nm²: first SnL₄ binds at O–H and loses L as HL; and in this step H₂O replaces the grafted group's L with OH, releasing HL, changing the ligand L"], "slab": "The slab was cut from the bulk crystal, with 4 bilayers, of which the lowest 2 are held. It has one OH for every two top Zn, at places that were sought with the learned potential PET-MAD and ranked in r²SCAN+rVV10. Its back has H on half of the O, which fills its bands. Here its cell has 55 O, 48 Zn, 12 H, Sn and 2 Cl in all, on 1.08 nm², which makes 0.92 of the added species per nm². The slab is undoped, so the field of the crystal's spontaneous polarisation isn't screened by carriers.", "definition": "A binding energy is the energy that takes one electron out of that atom's core shell, with the other electrons relaxed and the nuclei held, as in the main line of an X-ray photoelectron spectrum (XPS). It counts from the clean face's vacuum level, with the substrate's own lines held where they are on the clean face, as spectra are aligned in practice. A measured spectrum counts from the sample's Fermi level, and so lies several eV lower, so it's the distances between the lines here, the substrate's included, that compare with one. A shift is this line less the other, so that a positive one is a higher binding energy. Its initial-state part is the change in the depth of the shell's Kohn–Sham level without a hole, and its final-state part is the rest, which is negative where the hole is better screened. Satellites, multiplets and vibrations are left out.", "method": "Plane-wave PAW DFT in VASP 6.6.1, in r²SCAN, HSE06 and PBEsol, all on that one structure, with a cutoff of 450 eV, real-space projectors, Gaussian smearing of 0.05 eV, the Γ point, and the Coulomb kernel cut off across the vacuum. The PAW files are O, Zn, H, Sn_d and Cl_GW. Each energy is the difference of two self-consistent total energies, with and without the hole (ΔSCF). The hole is spherical and has no spin, and the rest of the core is frozen. The runs have no spin. The electron leaves the slab. Our own classical correction turns the thin slab, with a hole in every cell, into a thick solid with one hole. It treats the hole as a charge in a layered dielectric (after Komsa and Pasquarello, Phys. Rev. Lett. 110, 095505, 2013), whose permittivity is the slab's own answer to a field in r²SCAN. With a hole the bands' fillings are held, with few or no empty bands, so VASP's warnings of too few bands and of their order are expected. The energy is minimised until a step gains under 3 meV, or for at most 16 steps (twice, if those still gain over 30), in PBEsol from the ground state's orbitals, and then in each other functional from the last one's. That aims at the state which grows out of the ground state, though where the hole pulls an empty level down, electrons can drift into it. Charges are Bader's, from critic2, and count the hole's own. They're only a rough guide to a shift, since a hole makes its atom's basin swell, and the border between two atoms of one element moves easily. So a species' gain of Bader electrons overstates what the hole draws from the slab, most of all where its atom is bonded to the surface. A bond here is a distance within about 0.4 Å of the sum of two covalent radii.", "scale": "The calculation gives only differences, so each functional is made to match one measured line of each element, which no shift depends on: Sn 3d5/2 at 484.9 eV from the Fermi level in white tin (as given by the X-Ray Data Booklet), with HSE06 made to match r²SCAN on SnMe4 gas instead; Cl 2p3/2 at 207.39 eV in HCl gas (as given by Beach, 1985); O 1s at 539.9 eV in H2O gas (as given by Ozaki et al., 2016); Zn 2p3/2 at 1021.8 eV from the Fermi level in zinc (as given by the X-Ray Data Booklet), with HSE06 made to match r²SCAN on ZnMe2 gas instead. ", "known_errors": "Our lab check was on OH, water and small molecules on oxides, half of them on TiO₂. r²SCAN missed 14 measured shifts between two lines of one element in one sample by 0.30 eV on average, or 11% of their mean size (HSE06 by 0.31 eV and PBEsol by 0.29 eV), and by 1.1 at most, and had the right sign in 14 of the 14 of 0.2 eV or more. It missed 4 distances between lines of unlike elements by 0.34 eV on average, or 0.16% (HSE06 by 0.26 eV and PBEsol by 0.53 eV), and by 0.5 at most. That met our own marks. It had no case like this one, with such a species on this sort of substrate, so these values' errors may be larger. The scale of Sn and Zn is set in a metallic crystal, and carries over to other materials less well. On such scales r²SCAN's binding energies of gases were off from measurements by -0.1 to +0.1 eV for Sn, -1.2 to -0.3 eV for Ti, -1.1 to -0.3 eV for Cr, +0.3 to +0.4 eV for Fe and +0.2 to +0.9 eV for Co (at most 0.3%), and no other element was tested. A distance between such a line and another element's has that error too, and shifts between like compounds should be surer. On the molecules by which we chose the PAW files, r²SCAN's shifts differed on average from those of all-electron PySCF, whose whole core relaxes, by 0.03 eV for Sn (1%; 5 molecules; 0.17 eV in the final-state part alone), 0.09 eV for Cl (3%; 7 molecules; 0.03 eV in the final-state part alone), 0.03 eV for O (2%; 8 molecules; 0.05 eV in the final-state part alone) and 0.14 eV for Zn (6%; 3 molecules; 0.29 eV in the final-state part alone). In tests on a few insulators and semiconductors, a line moved by 0.03 eV on average and 0.16 at most with the holes twice as far apart, at the same coverage (21 holes, in PBEsol); by 0.03 eV on average and 0.10 at most with a thicker slab (9 holes, in PBEsol); by 0.01 eV on average and 0.08 at most with a finer k-mesh (15 holes, in PBEsol); by 0.03 eV on average and 0.13 at most with a cutoff of 600 eV and exact projectors (9 holes, in r²SCAN). Between our thin slabs of one compound, the distance of the substrate's own lines from each other varies by up to about 0.4 eV (0.7 in SrTiO₃). No shift of a surface species from a free molecule was checked against measurements, and such a one also has the error of the face's vacuum level. The lines are for this coverage, and include the field of the species in the other cells. In three PBEsol tests outside metals, a quarter of the coverage moved a line by 0.14 to 0.37 eV, or 14 to 27% of the species' change to the vacuum level. A line also depends on its structure: bonds 0.02 Å shorter moved one molecule's Hf 4f by 0.22 eV.", "doubts_on_the_structure": ["Each line's atom is described by its bonds in the structure that was used."], "not_calculated": "The lines of 2 further sorts of atom in or beside the species.", "substrate": {"about": "Its own lines are of a hole on one atom near the clean slab's middle, which is only 5 Å under its outermost atoms, moved by their initial-state shifts to the mean of that element's atoms there.", "doubt": "This polar slab has a field of its own, which tilted the inner levels by about 0.14 eV a bilayer in a PBEsol test of one ending. That lowers the top's lines against the substrate's own by roughly 0.2 eV, which isn't taken out, and can be most of a shift.", "binding_energy_eV": {"Zn 2p3/2": {"r²SCAN": 1024.07, "HSE06": 1024.06, "PBEsol": 1024.09}, "O 1s": {"r²SCAN": 533.28, "HSE06": 533.11, "PBEsol": 533.52}}, "standard_deviation_of_those_atoms'_levels_in_r²SCAN_eV": {"Zn": 0.13, "O": 0.07}, "electronic_permittivity_in_the_slab's_middle_in_r²SCAN": 4.6, "change_of_the_vacuum_level_from_the_clean_face's_in_r²SCAN_eV": 2.14}, "lines": [{"line": "Sn 3d5/2", "atom": "Sn1", "which_is": "Sn in ClHOSn, bonded to O and Cl, and to 2 O of the surface", "atoms_like_it_with_itself": 1, "bond_lengths_ang": {"O": [2.09], "Cl": [2.31], "surface O": [1.9, 2.02]}, "height_over_the_clean_face's_outermost_heavy_atom_ang": 1.3, "doubt": "Its energy was slow to settle, probably as electrons drifted into a level that the hole pulls down. So every functional's value may include some or all of that transfer, and a measured line may be split, or lie higher. ", "binding_energy_eV": {"r²SCAN": 490.01, "HSE06": 490.15, "PBEsol": 489.8}, "shifts": [{"from": "free SnCl4's Sn bonded to 4 Cl", "eV": {"r²SCAN": -4.98, "HSE06": -4.91, "PBEsol": -4.92}, "initial-state_part_in_r²SCAN_eV": -3.79, "final-state_part_in_r²SCAN_eV": -1.19}], "in_r²SCAN": {"bader_charge_without_and_with_the_hole_e": [2.26, 2.49], "species'_gain_of_bader_electrons_with_the_hole": 0.43, "correction_for_the_hole's_images_already_included_eV": 3.24}}, {"line": "Cl 2p3/2", "atom": "Cl2", "which_is": "Cl, bonded to Zn of the surface", "atoms_like_it_with_itself": 1, "bond_lengths_ang": {"surface Zn": [2.29]}, "height_over_the_clean_face's_outermost_heavy_atom_ang": 1.0, "binding_energy_eV": {"r²SCAN": 201.47, "HSE06": 201.42, "PBEsol": 201.49}, "shifts": [{"from": "free SnCl4's Cl bonded to Sn", "eV": {"r²SCAN": -4.81, "HSE06": -4.86, "PBEsol": -4.77}, "initial-state_part_in_r²SCAN_eV": -3.43, "final-state_part_in_r²SCAN_eV": -1.38}], "in_r²SCAN": {"bader_charge_without_and_with_the_hole_e": [-0.67, 0.03], "species'_gain_of_bader_electrons_with_the_hole": 0.26, "correction_for_the_hole's_images_already_included_eV": 3.16}}, {"line": "O 1s", "atom": "O3", "which_is": "O in ClHOSn, bonded to H and Sn, and to Zn of the surface", "atoms_like_it_with_itself": 1, "bond_lengths_ang": {"H": [0.99], "Sn": [2.09], "surface Zn": [2.01]}, "hydrogen_bonds": ["donated to O, 1.79 Å from the H"], "height_over_the_clean_face's_outermost_heavy_atom_ang": 0.8, "binding_energy_eV": {"r²SCAN": 534.44, "HSE06": 534.39, "PBEsol": 534.46}, "shifts": [{"from": "the substrate's own line", "eV": {"r²SCAN": 1.16, "HSE06": 1.28, "PBEsol": 0.94}, "initial-state_part_in_r²SCAN_eV": 0.23, "final-state_part_in_r²SCAN_eV": 0.93}, {"from": "free H2O's O bonded to 2 H", "eV": {"r²SCAN": -5.46, "HSE06": -5.51, "PBEsol": -5.44}, "initial-state_part_in_r²SCAN_eV": -1.84, "final-state_part_in_r²SCAN_eV": -3.62}], "in_r²SCAN": {"bader_charge_without_and_with_the_hole_e": [-1.31, -0.83], "species'_gain_of_bader_electrons_with_the_hole": 0.31, "correction_for_the_hole's_images_already_included_eV": 3.15}}, {"line": "Cl 2p3/2", "atom": "Cl4", "which_is": "Cl in ClHOSn, bonded to Sn", "atoms_like_it_with_itself": 1, "bond_lengths_ang": {"Sn": [2.31]}, "height_over_the_clean_face's_outermost_heavy_atom_ang": 3.6, "doubt": "Its energy was slow to settle, probably as electrons drifted into a level that the hole pulls down. So every functional's value may include some or all of that transfer, and a measured line may be split, or lie higher. ", "binding_energy_eV": {"r²SCAN": 202.24, "HSE06": 202.31, "PBEsol": 202.24}, "shifts": [{"from": "free SnCl4's Cl bonded to Sn", "eV": {"r²SCAN": -4.04, "HSE06": -3.97, "PBEsol": -4.02}, "initial-state_part_in_r²SCAN_eV": -2.92, "final-state_part_in_r²SCAN_eV": -1.12}], "in_r²SCAN": {"bader_charge_without_and_with_the_hole_e": [-0.56, 0.12], "species'_gain_of_bader_electrons_with_the_hole": 0.33, "correction_for_the_hole's_images_already_included_eV": 3.53}}, {"line": "O 1s", "atom": "O5", "which_is": "surface O bonded to H and Zn, and to Sn of the species", "atoms_like_it_with_itself": 1, "bond_lengths_ang": {"H": [1.01], "Zn": [2.01], "species Sn": [2.02]}, "hydrogen_bonds": ["donated to O, 1.63 Å from the H"], "height_over_the_clean_face's_outermost_heavy_atom_ang": 0.6, "binding_energy_eV": {"r²SCAN": 534.43, "HSE06": 534.39, "PBEsol": 534.45}, "shifts": [{"from": "the substrate's own line", "eV": {"r²SCAN": 1.15, "HSE06": 1.28, "PBEsol": 0.93}, "initial-state_part_in_r²SCAN_eV": 0.41, "final-state_part_in_r²SCAN_eV": 0.74}], "in_r²SCAN": {"bader_charge_without_and_with_the_hole_e": [-1.29, -0.82], "correction_for_the_hole's_images_already_included_eV": 3.15}}, {"line": "Zn 2p3/2", "atom": "Zn6", "which_is": "surface Zn bonded to 3 O, and to O of the species", "atoms_like_it_with_itself": 1, "bond_lengths_ang": {"O": [1.97, 1.98, 2.01], "species O": [2.01]}, "height_over_the_clean_face's_outermost_heavy_atom_ang": -1.2, "binding_energy_eV": {"r²SCAN": 1024.32, "HSE06": 1024.38, "PBEsol": 1024.28}, "shifts": [{"from": "the substrate's own line", "eV": {"r²SCAN": 0.25, "HSE06": 0.32, "PBEsol": 0.19}, "initial-state_part_in_r²SCAN_eV": 0.05, "final-state_part_in_r²SCAN_eV": 0.2}], "in_r²SCAN": {"bader_charge_without_and_with_the_hole_e": [1.29, 1.88], "correction_for_the_hole's_images_already_included_eV": 2.94}}, {"line": "Zn 2p3/2", "atom": "Zn7", "which_is": "surface Zn bonded to 3 O, and to Cl of the species", "atoms_like_it_with_itself": 1, "bond_lengths_ang": {"O": [1.95, 1.96, 1.97], "species Cl": [2.29]}, "height_over_the_clean_face's_outermost_heavy_atom_ang": -1.3, "binding_energy_eV": {"r²SCAN": 1024.23, "HSE06": 1024.25, "PBEsol": 1024.2}, "shifts": [{"from": "the substrate's own line", "eV": {"r²SCAN": 0.16, "HSE06": 0.19, "PBEsol": 0.12}, "initial-state_part_in_r²SCAN_eV": 0.12, "final-state_part_in_r²SCAN_eV": 0.04}], "in_r²SCAN": {"bader_charge_without_and_with_the_hole_e": [1.24, 1.82], "correction_for_the_hole's_images_already_included_eV": 2.95}}, {"line": "O 1s", "atom": "O8", "which_is": "surface O bonded to Zn, and to Sn of the species", "atoms_like_it_with_itself": 1, "bond_lengths_ang": {"Zn": [1.91], "species Sn": [1.9]}, "height_over_the_clean_face's_outermost_heavy_atom_ang": 0.6, "binding_energy_eV": {"r²SCAN": 532.51, "HSE06": 532.46, "PBEsol": 532.69}, "shifts": [{"from": "the substrate's own line", "eV": {"r²SCAN": -0.77, "HSE06": -0.66, "PBEsol": -0.84}, "initial-state_part_in_r²SCAN_eV": -0.85, "final-state_part_in_r²SCAN_eV": 0.08}], "in_r²SCAN": {"bader_charge_without_and_with_the_hole_e": [-1.17, -0.73], "correction_for_the_hole's_images_already_included_eV": 3.15}}], "agreement_of_the_functionals": {"shifts_whose_sign_they_agree_on": 9, "shifts_whose_sign_they_disagree_on": 0, "their_mean_span": "0.15 eV, or 6% of the shifts' mean size"}, "clean_face's_top_atoms'_binding_energies_in_r²SCAN_eV": ["O bonded to H and 3 Zn, 0.0 Å deep: 534.63", "Zn bonded to 5 O, 1.1 Å deep: 1024.53", "Zn bonded to 4 O, 1.4 Å deep: 1024.38", "O bonded to 4 Zn, 1.7 Å deep: 533.29", "O bonded to 4 Zn, 2.1 Å deep: 533.06"], "structure": {"about": "In Å, with z along the outward normal. The atoms with lines are numbered, and the rest of the species and the slab's nearest atoms follow.", "cell_ang": [[11.174, 0.0, 0.0], [-5.587, 9.677, 0.0], [0.0, 0.0, 25.0]], "atoms": ["Sn1 0.00 0.00 0.00", "Cl2 -1.53 2.40 -0.32", "O3 0.81 -1.83 -0.58", "Cl4 -0.19 -0.17 2.30", "O5 -1.76 -0.66 -0.73", "Zn6 1.12 -2.07 -2.55", "Zn7 -1.69 2.63 -2.60", "O8 1.40 1.06 -0.72", "H 0.12 -2.51 -0.41", "H -1.77 -1.66 -0.60", "O -1.48 -3.26 -0.71", "Zn 1.20 1.20 -2.61", "O -0.83 4.21 -3.35", "O -3.55 2.63 -3.21", "O 2.10 -0.50 -3.20", "O -0.68 1.08 -3.27", "O -0.71 -2.05 -3.30", "O 2.03 -3.81 -3.01", "Zn -1.76 -0.48 -2.74", "H -1.93 -3.83 -0.08", "Zn -1.70 -3.61 -2.60", "O 2.06 2.93 -3.10", "O -3.63 -0.46 -3.21", "Zn 2.03 -3.73 -5.07", "Zn -3.55 2.71 -5.17", "Zn -0.76 1.12 -5.24", "Zn 2.05 -0.48 -5.17", "O 1.13 -2.12 -5.80", "Zn -1.61 5.88 -2.65", "Zn 3.97 -0.47 -2.68", "Zn 0.99 4.53 -2.64", "Zn -0.77 -2.08 -5.25", "Zn -4.58 4.20 -2.63"]}, "run_times": ["the ground state of a slab in VASP, in PBEsol and then r²SCAN and then HSE06, with its answer to a field (118 atoms): 3,366 s on 16 vCPUs (AMD EPYC).", "a core hole of a slab in VASP, in PBEsol and then r²SCAN and then HSE06, 8 runs (118 atoms): 1,004 to 1,960 s each on 16 vCPUs (AMD EPYC, Intel Xeon)."]}